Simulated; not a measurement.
{"formula": "Na2LaPaSe4", "space_group": "P2/m", "property": "magnetic ground state among collinear orders", "method": {"name": "r²SCAN+rVV10", "program": "dft", "known_error": "On compounds of Ce, Yb and the actinides in our tests, it told rightly whether a magnet has a net moment or is an antiferromagnet in 29 of 41, and gave moments to 30 of 43 that have no magnetic order. Its competing phases and elements may have used any of our builds. Put on one zero, their energies agreed within 0.13 meV per atom in nine of ten, but about one magnetic run in fifty ended in another state."}, "notes": ["The moments are spins alone, and a site's is that within a sphere whose radius is about 0.4 of its atom's shortest bond.", "The values with spin–orbit coupling rest on a further run, with no atom moved and the spins started along c. All the others leave it out.", "Few compounds of Pa have been made, so a missing competing phase is likelier than usual.", "A partly filled 5f shell has several states in r²SCAN, and a calculation can end in one that is up to 0.1 eV per atom above the lowest, with another gap and another ranking of the magnetic orders.", "The moments on protactinium are the spins alone, without the orbital moment, which opposes the spin and is usually as large or larger. The real moments on protactinium, and their order, may be quite different, or they may vanish.", "r²SCAN puts the filled 5f levels of protactinium too high and the empty ones too low, which can close a gap.", "r²SCAN+rVV10 can give a metal moments that are too large, or that the real one lacks, and can choose the wrong order."], "caution": "Some of these results are doubtful; see the notes after them.", "values": {"magnetic_order": "antiferromagnetic", "kind_of_order_is_decided_in_this_method": false, "net_moment_μB_per_formula_unit": 0.0, "site_moments_μB": {"La": [0.06, -0.06], "Pa": [1.36, -1.36]}, "with_spin_orbit": {"sizes_of_spin_moments_μB": {"Pa": 1.25}}, "without_it_on_the_same_k_points": {"sizes_of_spin_moments_μB": {"Pa": 1.36}}, "list_of_orders": [{"order": "the ground state's order (spins opposed in none of the Pa–Pa pairs at 4.22 Å, all at 7.34 Å and none at 7.38 Å)", "energy_meV_per_magnetic_atom": -3.0}, {"order": "parallel spins", "energy_meV_per_magnetic_atom": 0}, {"order": "spins opposed in none of the Pa–Pa pairs at 4.22 Å, all at 7.34 Å and all at 7.38 Å", "energy_meV_per_magnetic_atom": 9.1}, {"order": "spins opposed in none of the Pa–Pa pairs at 4.22 Å, none at 7.34 Å and all at 7.38 Å", "energy_meV_per_magnetic_atom": 11.2}, {"order": "spins opposed in all of the Pa–Pa pairs at 4.22 Å, none at 7.34 Å and all at 7.38 Å", "energy_meV_per_magnetic_atom": 92}]}, "structure": {"cell": {"a": 7.382, "b": 4.223, "c": 7.34, "beta": 109.49}, "sites": [["Na", "1a", 0, 0, 0], ["Na", "1e", 0.5, 0.5, 0], ["La", "1f", 0, 0.5, 0.5], ["Pa", "1g", 0.5, 0, 0.5], ["Se", "2m", 0.257, 0, 0.7447], ["Se", "2n", 0.2599, 0.5, 0.2584]], "relaxed_in": "r²SCAN+rVV10", "starting_structure": "a calculated one from the Alexandria database"}, "ground_state": {"method": "r²SCAN+rVV10", "program": "dft", "energy_above_hull_meV_per_atom": 35}, "notes_on_the_results": {"notes": ["By their coarse meshes of k-points, the list's energies can be several meV off.", "The magnetic order is undecided, since the lowest states are too close to rank with confidence. One of them has a net moment of 2.0 μB per formula unit, and the values are for another. Spins are parallel out to 4.22 Å, and opposed in all of the Pa–Pa pairs at 7.34 Å and in none at 7.38 Å. The spins form alternating (001) layers, 6.9 Å apart.", "This is the lowest state found from ten collinear starts. The list's distances and energies, per Pa, are from rougher runs with fewer k-points, on the structure relaxed from parallel spins. With the full k-points, and relaxed only where that promised a gain, this state lies 3.2 meV per Pa below parallel spins. Relaxing this order promised next to no gain, so its structure is the one to which the parallel start relaxed. The list leaves out further states, from +57 up.", "Spin–orbit coupling takes the ground state's density of states at the Fermi level from 0.32 to 0.44 per eV per atom."]}}